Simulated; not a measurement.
{"formula": "PbWO4", "space_group": "I4_1/a", "property": "the elastic constants, and the bulk, shear and Young's moduli", "method": {"name": "small strains, starting from the crystal as relaxed in LDA", "program": "our DFT code", "run_in": "LDA", "as_run": ["Our DFT code strained the relaxed crystal, in LDA."], "in_general": "The cell is strained slightly along each independent direction, its atoms are relaxed, and the elastic constants are read from the stresses, in the ground state's own method and magnetic order. The moduli are Hill's means for a dense polycrystal at 0 K. They say how a perfect crystal gives at first, and nothing of when it yields or breaks. Our DFT code, VASP or ABINIT gives the forces and stresses, and our own scripts fit the constants to them. Outside our DFT code they also relax the atoms, and they correct VASP's stress for its cutoff."}, "notes": ["Our DFT code strained the relaxed crystal, in LDA."], "caution": "Some of these results are doubtful; see the notes after them.", "values": {"bulk_modulus_in_GPa": 84, "shear_modulus_in_GPa": 25, "Young's_modulus_in_GPa": 68}, "structure": {"origin_choice": 2, "cell": {"a": 5.399, "c": 11.668}, "sites": [["Pb", "4a", 0, 0.25, 0.125], ["W", "4b", 0, 0.25, 0.625], ["O", "16f", 0.1505, 0.0198, 0.7097]], "relaxed_in": "LDA", "starting_structure": "a measured one from the Crystallography Open Database"}, "notes_on_the_results": {"notes": ["Elastic constants in GPa (atoms relaxed under strains of about 1%, x along a and y in the plane of a and b): C₁₁ = 125, C₁₂ = 87.7, C₁₃ = 58.7, C₃₃ = 104, C₄₄ = 24.1, C₆₆ = 45.8, C₁₆ = −18.5.", "A polycrystal, by Hill's mean: bulk modulus 83.5 GPa, shear modulus 24.8 GPa, Young's modulus 67.6 GPa, Poisson's ratio 0.36. The crystal is so anisotropic that the mean is only a rough guide, since Reuss's and Voigt's bounds put the shear modulus between 20.8 and 28.8 GPa."]}, "run_times": {"this_calculation": ["Our DFT code, LDA relaxation in a fixed cell for the elastic constants, 4 runs (12 atoms, 128 k-points): from 9 s (5 steps) to 23 s (7 steps) on 16 vCPUs, summing to 61 s.", "Our DFT code, LDA relaxation in a fixed cell for the elastic constants (12 atoms, 128 k-points, 2 steps): 8 s on 4 vCPUs (Intel Xeon).", "Together these used 17 vCPU-minutes."]}}